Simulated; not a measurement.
{"film": "amorphous In–Hf oxide (In:Hf = 5:1)", "defect": "a proton", "series": "Protons in whole cells of amorphous oxides, from film to film", "method": "Plane-wave PAW DFT in our DFT code, at the one k-point (¼, ¼, ¼) and at the film's own fixed lattice. r²SCAN found the structures, with the middle of a smooth cutoff at 330 eV in the searches and then at 540 eV. HSE06, DD-PBE0 and HISS are single points at those structures, at 510 eV. DD-PBE0 has 1/ε∞ = 0.243 of exact exchange, by the film's calculated ε∞, and HISS is a double range-separated hybrid. An even number of electrons was relaxed without spin, and then tested for a lower magnetic state in r²SCAN, but not in the hybrids. \"HSE06, relaxed\" has each structure converged again in HSE06. The search alone was at the k-point (½, ½, ½). A site is named by the metals about its O in the perfect film. The proton was relaxed from three starts on every O, and from more on the lower ones, with no anneal of the film. The hydride was relaxed in holes throughout the cell, and again about the lowest. A minimum or a hop wasn't kept if its atoms that move over 0.5 Å are 20 or more, and form a chain across the cell, and so join their own images. A glass can relax for good when it's disturbed. So at low or limiting minima the defect was undone and the film relaxed, and any gain of over 0.05 eV was added back there, and at each minimum that is nearer to that film than to the first. That test can miss a gain, so a low site may still owe some of its depth to one. It can also find a gain that a form hadn't taken, which puts that form too high. At −1, H was also searched throughout the cell as a hydroxyl beside two electrons that metals trap, mostly by drawing two metals together as the O between them made way, or by making room for a lone pair on any Sn, Sb or Ge. That search was at (¼, ¼, ¼), and passed over any form whose undoing left the glass itself lower. Each such form has its own correction for images. It had no hops, so how fast it arises is unknown. The table's energies are r²SCAN single points at 540 eV on the search's structures. An O's lowest minimum may also be one that the search for hops came upon, and the low sites were searched hardest. The cell's lowest were relaxed again at 540 eV. A formation energy has the Fermi level at the same method's conduction edge, with the atoms at rest, counts O from ½O₂ and H from ½H₂, and has Kumagai and Oba's correction for a charge's images, as the mean over the cell's converged structures at that charge. The level is the Fermi level at which the lowest forms that were found at the two charges tie, wherever they lie in the cell. It's counted from that edge, so one in the gap is negative. Lengths, charges and harmonic wavenumbers are r²SCAN's. A metal counts as bonded to O and to H within 2.65 and 2.45 Å for In and 2.75 and 2.45 Å for Hf. A bond to O is broken or made if it passes that by 0.15 Å on both sides.", "film's_making": "The film is modelled by 6 cubic and periodic cells of 155 atoms, with no surface and no hydrogen of their own. They're fully oxidised (In at +3, Hf at +4), so no cation dopes them, and they have no carriers. A learned potential cooled each from a melt, at 30 K/ps from 1,900 to 700 K, at no pressure. Its cations began mixed at random, and cells so small can't show whether they would separate. 5 more of this film's cells were dropped for beginning to crystallise. r²SCAN relaxed the cells to zero pressure, though a cube keeps a shear stress, mostly of 1 to 2 GPa, and aged them: it put a vacancy (neutral, and +2) or a proton at each O, or a hydride beside each metal atom, relaxed, undid that and relaxed again, and kept forms that were over 0.04 eV lower with no O–O or metal–metal bond. A wider search can still find lower ones. A sputtered or ALD film isn't made so, and its structure may differ.", "known_errors": "The following tests are of the same methods in amorphous In–Ga–Zn oxides, and not in this film. In six cells of different compositions, r²SCAN's search for the proton went on with more starts at every O and about 70% more hops, which lowered the lowest site in one, by 0.06 eV. An anneal by a learned potential, of 32 ps at up to 900 K, then led to a deeper site in two, by 0.12 and 0.18 eV (9 and 15% of the long-range barrier), or in all six, by up to 0.5, if changes that span the cell count. None of those cells was of lowered density. Some of a site's depth in a hybrid may be a gain of the film's that r²SCAN lacks. The remaining tests were of defects at single sites in such films. Forms in five compositions were relaxed again in cells eight times as large, in r²SCAN at the lower cutoff and with no new search. Some bare vacancies then gave their electrons to the band, and fell by 0.4 to 1.5 eV (30% of r²SCAN's gap or more), so the small cell can hold forms that a film wouldn't. They were all three neutral ones whose filled level lay within 0.3 eV of the conduction edge, three of 13 from there to 0.7, and seven of nine at +1 within 0.6, but none of 13 deeper forms. With electrons kept at the defect, 39 levels moved by 0.05 eV (root mean square; 4% of that gap), and 81 formation energies by 0.06, but 20 others, in which more than five atoms move over 0.5 Å, by 0.18 (15%). At the same structures, 16 r²SCAN levels differed in VASP by 0.04 eV, and 40 formation energies by 0.07 (root mean squares; 3 and 5% of the gap). From each method's conduction edge, 29 levels lay on average 0.57 eV higher in r²SCAN than in the RPA with G₀W₀'s edge, and 0.40 higher in HSE06 (19 and 14% of G₀W₀'s gap). DD-PBE0's and HISS's differed from the RPA's by 2 and 5% of it (root mean squares), though their gaps are 17% wider. Those tests were made before the hydroxyl was searched at −1. With about twice the starts its energy stayed within 0.05 eV at 17 of 24 sites, fell at six, by up to 0.3 eV (about 25% of r²SCAN's gap), and rose at one, by 0.4. A site then also starts from the whole cell's other minima, which lowered about one in eight, by a median of 0.3 eV and up to 1.2. Others may be missed by as much. In cells eight times as large, 20 forms with two electrons trapped beside one H were relaxed again too. Five of the nine whose filled level lay over r²SCAN's conduction edge or within 0.3 eV of it gave them to the band, but none of 11 deeper ones. With their electrons kept, their levels moved by 0.05 eV (root mean square; 3% of r²SCAN's gap). With the hydroxyl, 13 r²SCAN levels differed in VASP by 0.02 eV (2% of the gap), and 11 lay on average 0.57 eV over the RPA's, HSE06's 0.36 over, DD-PBE0's 0.04 under and HISS's 0.06 over (19, 12, 1 and 2% of G₀W₀'s gap). The correction for images puts its whole charge at the H, which by a model of two point charges lowers its level by about 0.02 eV.", "lab_check": "Nothing that this method gives for defects in this film has been checked against measurements. Against six measured amorphous oxides with Sn or Mg, HSE06's gaps were on average 31% too narrow, and HISS's and DD-PBE0's 12 and 15% off (root mean squares). What follows is of the same method in oxides of In, Ga and Zn alone. We found no measured thermodynamic level or formation energy of this defect in an amorphous film, so those and their trends with composition are unchecked. r²SCAN and HSE06 make H a shallow donor in crystalline ZnO, In₂O₃ and β-Ga₂O₃, as H or muonium is observed to be, while DD-PBE0 and HISS put its (+1/−1) level 0.3 eV under β-Ga₂O₃'s conduction edge. In dense amorphous InGaZnO₄ each method makes the lowest H⁺ stabler than the lowest H⁻ up to the conduction edge, in all eight cells, and in HSE06 no neutral atom was stable at any of 58 sites, as measured carriers and muons imply. A hydroxyl beside two trapped electrons, which was searched after that check, is stabler than the cell's lowest H⁺ at the edge in one of them in DD-PBE0 and HISS, and in none in r²SCAN or HSE06. With no bar set, H⁻'s filled level there (at the 50 or so sites where it stood out from the valence band) was on average 27% shallower in HSE06 than a measured state that grows with H but may be OH's, and 3 to 6% deeper in HISS and DD-PBE0. Five of hydrogen's harmonic wavenumbers in crystalline ZnO and In₂O₃ were 5.3% from measured ones in r²SCAN (root mean square, with the stretches' anharmonicity taken out), which just misses our bar of 5%. HSE06's gap of amorphous InGaZnO₄ is 21% under measured ones, and DD-PBE0's and HISS's are 8 to 9% over.", "cell": {"name": "cell 5", "atoms": "In50 Hf10 O95", "side_Å": 12.59, "film's_density_g/cm³": 7.47, "defects_per_cm³": "5e+20"}, "table_in_r²SCAN": {"columns": "the O and its metals; and at its lowest minimum, H's distances to that O and to the next in Å, the furthest move of an atom of the film in Å, and the energy. Energies are in eV, over the table's lowest.", "rows": ["60 In4 0.995 1.67 0.4 0.63", "62 In3Hf 0.970 2.03 1.9 0.91", "63 In2Hf 1.011 1.64 0.6 0.15", "64 In4 1.011 1.53 0.8 1.05", "65 In3Hf 0.971 2.26 0.3 0.33", "66 In3Hf 0.974 1.87 0.8 0.56", "67 In3Hf 1.002 1.68 0.6 0.59", "68 In4 1.000 1.71 0.7 0.53", "69 In3Hf 0.982 1.82 0.8 0.64", "70 In3Hf 0.978 1.90 0.5 1.50", "71 In3Hf 0.975 2.39 0.6 1.12", "72 In2Hf 1.007 1.60 0.5 0.90", "74 In3Hf 0.976 2.14 0.7 1.21", "75 In3Hf 1.036 1.50 0.9 0.91", "76 InHf2 0.972 2.21 0.4 1.26", "77 In4 1.015 1.57 0.6 0.61", "78 In3 1.008 1.69 0.8 0.56", "79 In4 0.975 1.90 0.5 0.90", "80 In2Hf 0.982 1.89 0.4 0.46", "81 In2Hf 0.973 2.04 0.5 0.24", "82 In3Hf 1.042 1.44 0.6 0.62", "83 In3 0.971 2.11 0.6 0.18", "84 In4 0.967 2.40 0.8 0.44", "85 In2Hf 0.980 2.18 0.2 1.08", "86 In4 0.988 1.75 0.4 1.14", "87 In3Hf 0.978 2.09 0.5 0.78", "88 In2Hf 1.001 1.85 0.7 0.67", "89 In3Hf 1.037 1.45 0.6 1.20", "90 In2Hf 1.005 1.75 1.0 0.54", "91 In4 0.983 1.87 0.2 0.40", "92 In3Hf 0.973 2.10 0.8 0.54", "93 In4 0.975 2.08 0.7 0.66", "94 In3Hf 0.988 1.70 0.9 1.13", "95 InHf3 1.020 1.47 0.3 0.83", "96 In3Hf 0.978 1.95 0.2 1.09", "97 In2Hf 0.983 1.93 0.3 0.71", "98 In4 0.979 2.01 0.7 1.09", "99 In4 0.981 1.97 0.6 1.12", "100 In3 0.999 1.70 0.5 0.28", "101 In3 0.972 2.20 0.2 0.61", "102 In4 0.981 2.16 0.7 1.54", "103 In4 0.980 1.82 0.4 0.85", "104 In3 0.966 2.36 0.3 0.35", "105 InHf2 0.972 1.94 0.2 0.87", "106 In3 1.074 1.44 0.7 0.52", "107 In4 0.967 2.38 0.6 0.74", "108 In3Hf 0.978 2.09 0.6 0.23", "109 In4 1.009 1.69 0.8 0.36", "110 In4 0.984 1.84 0.7 0.13", "111 In2Hf 0.980 2.03 0.5 0.56", "112 In3Hf 0.973 2.52 0.5 0.74", "113 In4 1.003 1.69 1.0 1.59", "114 In4 0.970 1.94 1.4 0.59", "115 In4 0.995 1.79 0.8 0.56", "116 In4 0.971 1.91 1.6 0.10", "117 In3 0.986 1.86 0.2 0.20", "118 In4 0.984 1.85 0.8 0.39", "119 In4 0.969 2.13 0.4 0.89", "120 In3Hf 1.047 1.47 0.6 0.98", "121 In3 1.043 1.50 0.5 0.68", "122 In3 1.000 1.67 1.5 0.17", "123 In3Hf 1.037 1.50 0.9 0.81", "124 Hf3 0.971 2.10 0.2 0.73", "125 In3Hf 0.974 2.26 0.7 1.27", "126 In3Hf 0.994 1.82 0.9 0.78", "127 In2Hf2 1.042 1.48 0.5 0.71", "128 In4 1.020 1.52 0.5 0.54", "129 In3Hf 0.972 2.14 0.8 0.32", "130 In3Hf 0.986 1.73 0.6 0.67", "131 In2Hf 0.971 2.39 0.4 0.43", "132 In4 0.996 1.74 0.7 0.72", "133 InHf2 1.005 1.74 0.4 0.42", "134 In4 1.008 1.69 0.8 1.27", "135 In3Hf 1.037 1.47 0.8 0.30", "136 In3Hf 0.999 1.74 0.5 0.65", "137 InHf2 0.998 1.85 0.4 1.00", "138 In3 1.036 1.50 0.3 0.25", "139 In5 0.990 1.57 0.2 1.13", "140 In5 0.998 1.81 1.6 0.58", "141 In3 0.998 1.53 0.3 0.17", "142 In2Hf 0.970 2.12 0.2 0.64", "143 In3Hf 0.977 2.02 0.7 0.63", "144 In2Hf 1.019 1.54 0.3 0.19", "145 In3Hf 0.981 1.84 0.8 1.19", "146 In2Hf2 1.005 1.56 0.9 1.13", "147 In3Hf 0.997 1.76 0.6 0.93", "148 In4 1.020 1.53 0.9 0.27", "149 In4Hf 0.975 1.98 0.4 1.46", "150 In3Hf 0.996 1.71 0.7 1.29", "151 InHf2 0.975 2.19 0.4 0.84", "152 In3Hf 1.002 1.68 0.6 0.00", "153 In4 0.983 1.84 0.6 0.53", "154 In4 1.002 1.61 0.5 0.30"], "mean_eV": 0.7, "standard_deviation_eV": 0.37, "mean_by_metals_eV": {"In3": "0.36 at 11 sites", "In2Hf": "0.55 at 12 sites", "In4": "0.71 at 28 sites", "In3Hf": "0.80 at 30 sites", "InHf2": "0.88 at 5 sites"}}, "O_on_which_no_minimum_was_kept": {"In4": 1, "In3Hf": 1}, "cell's_gap_eV": {"r²SCAN": 1.55, "HSE06": 2.49, "DD-PBE0": 3.13, "HISS": 3.42, "HSE06, relaxed": 2.54}, "lowest_at_charge_+1": [{"site": "O 152 (In3Hf)", "its_metals_in_the_perfect_film_(and_how_many_O_each_has)": "In at 2.11 Å (6 O), In at 2.11 Å (6 O), In at 2.29 Å (6 O), Hf at 2.43 Å (7 O)", "hydrogen_is": "a hydroxyl", "hydrogen": [{"nearest_O_Å": 1.001, "next_O_Å": 1.67, "between_those_O_Å": 2.66, "nearest_O's_metals": "In at 2.18 Å (6 O), In at 2.22 Å (6 O), In at 2.29 Å (6 O)", "Bader_charge_e": 0.62}], "H's_wavenumbers_cm⁻¹": [2994, 1198, 1033], "film's_change": {"furthest_move": "O by 0.55 Å", "move_over_0.5_Å": "1 O", "bonds_broken": "1 In–O and 1 Hf–O", "bonds_made": "1 In–O"}, "atoms_within_3.5_Å_xyz": "H 0.00 0.00 0.00; O 0.21 0.98 0.03; O -0.48 -1.59 0.24; O 1.93 -0.69 1.45; Hf 0.08 -1.29 2.21; In 0.33 1.20 -2.24; O -2.57 0.43 0.03; In -1.50 1.82 1.16; O -1.19 -0.28 -2.39; In 2.26 1.27 0.74; O -1.05 0.33 2.71; In -2.21 -1.74 -1.01; O 2.30 1.54 -1.57; O -1.24 2.62 -1.83", "formation_energy_eV": {"r²SCAN": -1.03, "HSE06": -1.0, "DD-PBE0": -0.7, "HISS": -0.77, "HSE06, relaxed": -0.97}}, {"site": "O 116 (In4)", "its_metals_in_the_perfect_film_(and_how_many_O_each_has)": "In at 2.11 Å (6 O), In at 2.16 Å (7 O), In at 2.23 Å (6 O), In at 2.25 Å (6 O)", "hydrogen_is": "a hydroxyl", "hydrogen": [{"nearest_O_Å": 0.971, "next_O_Å": 1.91, "between_those_O_Å": 2.64, "nearest_O's_metals": "In at 2.14 Å (6 O), In at 2.16 Å (7 O), In at 2.36 Å (6 O)", "Bader_charge_e": 0.59}], "H's_wavenumbers_cm⁻¹": [3630, 933, 621], "film's_change": {"furthest_move": "In by 1.57 Å", "move_over_0.5_Å": "1 In and 1 O", "bonds_broken": "2 In–O", "bonds_made": "2 In–O"}, "atoms_within_3.5_Å_xyz": "H 0.00 0.00 0.00; O -0.71 0.41 -0.52; O 0.34 0.11 1.88; In -1.83 1.05 1.22; O 1.59 1.95 -0.16; In -0.65 -0.05 -2.61; In 2.29 0.60 1.31; O -1.67 -2.19 0.44; In -0.28 2.72 -0.73; O 3.03 -0.59 -0.54; O -0.50 -2.17 -2.21; In -0.02 -3.13 -0.38; O 1.54 0.05 -2.91; O 0.80 -2.85 1.63; O -0.55 2.98 1.60", "formation_energy_eV": {"r²SCAN": -0.93, "HSE06": -0.96, "DD-PBE0": -0.66, "HISS": -0.78, "HSE06, relaxed": -0.94}}, {"site": "O 110 (In4)", "its_metals_in_the_perfect_film_(and_how_many_O_each_has)": "In at 2.09 Å (6 O), In at 2.14 Å (6 O), In at 2.17 Å (6 O), In at 2.32 Å (6 O)", "hydrogen_is": "a hydroxyl", "hydrogen": [{"nearest_O_Å": 0.983, "next_O_Å": 1.85, "between_those_O_Å": 2.82, "nearest_O's_metals": "In at 2.13 Å (6 O), In at 2.20 Å (7 O), In at 2.29 Å (6 O)", "Bader_charge_e": 0.6}], "H's_wavenumbers_cm⁻¹": [3337, 1087, 877], "film's_change": {"furthest_move": "In by 0.69 Å", "move_over_0.5_Å": "1 In", "bonds_broken": "1 In–O", "bonds_made": "1 In–O"}, "atoms_within_3.5_Å_xyz": "H 0.00 0.00 0.00; O 0.32 0.67 -0.65; O -0.39 -1.14 1.40; In 2.43 0.05 -0.79; O 1.75 -1.87 -0.59; In -1.95 0.90 1.56; In -1.24 1.36 -1.92; O 2.15 1.05 1.17; O -2.58 0.61 -0.46; In 0.10 -2.88 0.24; In 1.05 2.70 0.13; In 1.19 -0.30 2.67; O -1.02 2.75 0.97; O -1.00 -0.29 -3.14; O -0.45 1.31 3.06", "formation_energy_eV": {"r²SCAN": -0.9, "HSE06": -0.76, "DD-PBE0": -0.48, "HISS": -0.42, "HSE06, relaxed": -0.73}}], "lowest_H⁻_at_charge_−1,_from_146_starts": [{"hydrogen_is": "H on metal", "hydrogen": [{"nearest_O_Å": 2.366, "its_metals": "In at 1.81 Å (5 O), In at 1.82 Å (4 O)", "Bader_charge_e": -0.45}], "H's_wavenumbers_cm⁻¹": [1936, 767, 449], "film's_change": {"furthest_move": "O by 1.19 Å", "move_over_0.5_Å": "1 O", "bonds_broken": "2 In–O", "bonds_made": "1 In–O"}, "atoms_within_3.5_Å_xyz": "H 0.00 0.00 0.00; In 1.23 1.15 0.66; In -1.50 -1.02 -0.05; O 1.11 1.40 -1.56; O -0.34 -1.99 1.47; O -1.42 -0.96 -2.11; In 0.52 -0.33 -2.67; O -0.30 2.76 0.34; O 1.37 0.03 2.53; O 2.82 -0.62 0.26; O -2.81 0.42 0.66; In 1.82 -2.06 1.58; O 1.89 -1.91 -1.89; O -1.27 0.96 2.87", "formation_energy_eV": {"r²SCAN": 0.88, "HSE06": 0.72, "DD-PBE0": 0.43, "HISS": 0.26, "HSE06, relaxed": 0.7}}, {"hydrogen_is": "H on metal", "hydrogen": [{"nearest_O_Å": 2.542, "its_metals": "In at 1.80 Å (4 O), In at 1.84 Å (5 O)", "Bader_charge_e": -0.4}], "H's_wavenumbers_cm⁻¹": [1772, 935, 598], "film's_change": {"furthest_move": "O by 1.25 Å", "move_over_0.5_Å": "2 O and 2 In", "bonds_broken": "5 In–O and 1 Hf–O", "bonds_made": "4 In–O"}, "atoms_within_3.5_Å_xyz": "H 0.00 0.00 0.00; In 0.77 1.56 -0.48; In -1.49 -0.94 -0.50; O -2.12 0.34 1.37; O 2.41 0.82 0.60; O 0.75 -0.52 -2.50; O -0.17 -2.65 0.28; O 0.95 -1.26 2.31; O -1.16 2.52 -0.76; O -2.04 0.45 -2.12; Hf 1.78 -2.52 0.95; O 2.60 -1.81 -0.80; O 0.61 1.79 2.88", "formation_energy_eV": {"r²SCAN": 0.9, "HSE06": 0.72, "DD-PBE0": 0.43, "HISS": 0.23, "HSE06, relaxed": 0.67}}], "level_(+1/−1)_with_H⁻_alone_at_−1,_from_the_conduction_edge_eV": {"r²SCAN": 0.95, "HSE06": 0.86, "DD-PBE0": 0.56, "HISS": 0.5, "HSE06, relaxed": 0.82}, "methods_agree_on_its_sign": true, "lowest_hydroxyls_beside_two_trapped_electrons_at_charge_−1,_from_258_starts": [{"hydrogen_is": "a hydroxyl", "hydrogen": [{"nearest_O_Å": 0.966, "next_O_Å": 2.26, "between_those_O_Å": 2.98, "nearest_O's_metals": "In at 2.15 Å (6 O), In at 2.27 Å (5 O)", "Bader_charge_e": 0.56}], "trapped_electrons": {"of_the_highest_filled_level": "In with 5 O has 20% (and gains 0.54 e), In with 5 O has 16% (and gains 0.49 e)", "closest_of_those_metals": "In–In at 2.91 Å, against 3.40 in the perfect film"}, "H's_wavenumbers_cm⁻¹": [3730, 760, 548], "film's_change": {"furthest_move": "O by 1.42 Å", "move_over_0.5_Å": "1 O", "bonds_broken": "2 In–O"}, "atoms_within_3.5_Å_xyz": "H 0.00 0.00 0.00; O 0.21 0.67 -0.66; O 0.62 -2.17 0.14; O -2.24 -1.06 0.06; In 1.82 1.87 0.13; In 0.54 -1.77 -1.90; In -1.34 2.29 -0.26; In -0.85 -1.90 1.70; O 2.81 -0.02 0.39; O -0.01 -0.37 2.85; O -0.46 -0.36 -3.02; In -0.65 1.72 2.51; In -2.51 -0.65 -2.08; O 1.77 1.69 2.27; O -2.83 1.27 -1.45", "formation_energy_eV": {"r²SCAN": 0.47, "HSE06": 0.25, "DD-PBE0": -0.05, "HISS": -0.08, "HSE06, relaxed": 0.21}}, {"hydrogen_is": "a hydroxyl", "hydrogen": [{"nearest_O_Å": 0.976, "next_O_Å": 1.87, "between_those_O_Å": 2.8, "nearest_O's_metals": "In at 2.11 Å (6 O), In at 2.31 Å (5 O), In at 2.45 Å (4 O)", "Bader_charge_e": 0.59}], "trapped_electrons": {"of_the_highest_filled_level": "In with 4 O has 27% (and gains 0.73 e), In with 5 O has 11% (and gains 0.29 e)", "closest_of_those_metals": "In–In at 2.88 Å, against 3.28 in the perfect film"}, "H's_wavenumbers_cm⁻¹": [3509, 1011, 782], "film's_change": {"furthest_move": "O by 1.21 Å", "move_over_0.5_Å": "2 O and 2 In", "bonds_broken": "5 In–O", "bonds_made": "4 In–O"}, "atoms_within_3.5_Å_xyz": "H 0.00 0.00 0.00; O -0.35 -0.87 -0.29; O 0.43 1.42 1.13; O -1.73 1.58 -0.51; In 0.97 -1.51 -1.81; In -0.68 -1.58 1.88; O 1.50 1.01 -1.80; In 0.29 2.47 -0.88; O 1.36 -1.06 2.18; In -2.36 -0.32 -1.56; O -2.17 0.02 1.88; Hf -1.49 1.92 1.70; O 2.79 -1.08 -0.74; Hf 2.00 1.04 2.30", "formation_energy_eV": {"r²SCAN": 0.52, "HSE06": 0.35, "DD-PBE0": 0.06, "HISS": 0.15, "HSE06, relaxed": 0.33}, "notes": ["Here, in r²SCAN, the highest filled level lies over the conduction edge or within 0.3 eV of it, so in a larger cell the band may take its electrons."]}, {"hydrogen_is": "a hydroxyl", "hydrogen": [{"nearest_O_Å": 0.969, "next_O_Å": 2.31, "between_those_O_Å": 3.22, "nearest_O's_metals": "In at 2.17 Å (6 O), In at 2.21 Å (5 O), In at 2.38 Å (5 O)", "Bader_charge_e": 0.57}], "trapped_electrons": {"of_the_highest_filled_level": "In with 4 O has 16% (and gains 0.47 e), In with 5 O has 16% (and gains 0.48 e)", "closest_of_those_metals": "In–In at 2.97 Å, against 3.60 in the perfect film"}, "H's_wavenumbers_cm⁻¹": [3672, 873, 680], "film's_change": {"furthest_move": "O by 1.18 Å", "move_over_0.5_Å": "1 O", "bonds_broken": "2 In–O", "bonds_made": "1 In–O"}, "atoms_within_3.5_Å_xyz": "H 0.00 0.00 0.00; O 0.14 -0.01 0.96; O -1.25 -0.11 -1.94; O 1.85 -0.69 -1.40; In 1.64 -1.53 1.38; In 0.98 1.90 1.69; In 0.15 -2.04 -1.80; In -1.01 2.17 -1.52; O -0.60 2.75 0.62; O 0.40 -2.88 0.25; In -1.67 -0.75 2.32; O -2.24 -1.94 0.60; O 2.74 1.43 0.44; O 1.03 2.48 -1.59; In -3.12 -0.45 -0.77; Hf 2.55 1.20 -1.62", "formation_energy_eV": {"r²SCAN": 0.68, "HSE06": 0.56, "DD-PBE0": 0.28, "HISS": 0.42, "HSE06, relaxed": 0.48}, "notes": ["Here, in r²SCAN, the highest filled level lies over the conduction edge or within 0.3 eV of it, so in a larger cell the band may take its electrons."]}], "that_level_with_the_lower_of_H⁻_and_a_hydroxyl_beside_two_trapped_electrons_eV": {"r²SCAN": 0.75, "HSE06": 0.62, "DD-PBE0": 0.33, "HISS": 0.35, "HSE06, relaxed": 0.59}, "methods_agree_on_that_one's_sign": true, "notes": ["The defect was undone at 76 minima of charge +1, and the film gained under 0.05 eV at each."], "run_times": ["rough r²SCAN relaxations of a search, in our DFT code, 144 runs (155 to 156 atoms): 88 to 2,487 s each on 4 vCPUs (AMD EPYC, Intel Xeon).", "r²SCAN single points at the search's sites, with the search for lower states, in our DFT code, 4 runs (156 atoms): 108 to 158 s each on one H100.", "r²SCAN relaxation and single point, in our DFT code, 14 runs (155 to 156 atoms): 217 to 765 s each on 8 vCPUs (AMD EPYC, Intel Xeon).", "single points in HSE06, DD-PBE0, HISS, with the search for lower states, in our DFT code, 23 runs (155 to 156 atoms): 43 to 76 s each on one H100.", "HSE06 relaxation and single point, in our DFT code, 13 runs (155 to 156 atoms): 23 to 40 s each on one H100.", "single points in r²SCAN, HSE06, DD-PBE0, HISS, with the search for lower states, in our DFT code (155 atoms): 121 s on one H100.", "single points in HSE06, with the search for lower states, in our DFT code (155 atoms): 42 s on one H100.", "the whole cell's rough r²SCAN force constants, by finite differences, in our DFT code, 17 runs (156 atoms): 129 to 172 s each on one H100.", "r²SCAN saddle search and single point, in our DFT code, 10 runs (156 atoms): 276 to 800 s each on 8 vCPUs (AMD EPYC, Intel Xeon).", "HSE06 saddle search and single point, in our DFT code, 10 runs (156 atoms): 30 to 39 s each on one H100.", "the molecule H₂ in each method, in our DFT code (2 atoms): 69 s on one H200.", "r²SCAN force constants by finite differences, in our DFT code, 12 runs (156 atoms): 264 to 1,440 s each on 8 vCPUs (AMD EPYC, Intel Xeon)."]}